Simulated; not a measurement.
{"formula": "Ba3Al2Sb4", "space_group": "C2/m", "property": "plasma frequency and Fermi velocity", "method": {"name": "r²SCAN+rVV10", "program": "The DFT code and BoltzTraP2 26.3.1", "known_error": "In our tests on 28 metals, its plasma frequencies missed the measured ones by 13% in the median and were mostly too high, most of all in the magnets Fe and FeSn, at 1.7 and 2.6 times the measured."}, "notes": ["BoltzTraP2 interpolated the bands from 468 irreducible k-points. The sums over the Fermi surface are at 300 K, without spin–orbit coupling. The plasma frequency is Drude's, unscreened. All electrons are taken to have one mean free path λ, which isn't calculated. Correlations that make electrons heavier are left out."], "caution": "Some of these results are doubtful; see the notes after them.", "values": {"plasma_frequency_eV": 0.47, "rms_fermi_velocity_1e5_m_per_s": 2.78, "resistivity_times_mean_free_path_1e-16_ohm_m2": 642, "lowest_plasma_frequency_eV": 0.29, "highest_plasma_frequency_eV": 0.59, "resistivity_times_mean_free_path_along_best_axis_1e-16_ohm_m2": 482, "resistivity_times_mean_free_path_along_worst_axis_1e-16_ohm_m2": null}, "structure": {"cell": {"a": 17.537, "b": 4.533, "c": 8.414, "beta": 110.6}, "sites": [["Ba", "2a", 0, 0, 0], ["Ba", "4i", 0.1274, 0, 0.5461], ["Al", "4i", 0.3287, 0, 0.0253], ["Sb", "4i", 0.2142, 0, 0.1854], ["Sb", "4i", 0.471, 0, 0.2774]], "relaxed_in": "r²SCAN+rVV10", "starting_structure": "a calculated one from the Open Quantum Materials Database"}, "ground_state": {"method": "r²SCAN+rVV10", "program": "dft", "energy_above_hull_meV_per_atom": 43, "magnetic_order": "none"}, "notes_on_the_results": {"notes": ["The plasma frequency is 0.59 eV along b, 0.50 at 5° from the normal to the ab plane and 0.29 at 5° from a, with a root mean square of 0.47. On their own k-mesh, these sums have 0.039 states per eV and atom at the Fermi level.", "The resistivity times λ is 482 × 10⁻¹⁶ Ω m² along b, 541 at 5° from the normal to the ab plane and 1300 at 5° from a, with a harmonic mean of 642. A product of over 999 isn't given as a value, since it is only rough, and the k-mesh's noise can make it far too low.", "In this method it has few carriers, whose number rests on a slight overlap of the bands, so these figures are only rough.", "The remaining notes are on the crystal's structure and ground state.", "Another structure of this formula, one built by analogy with a form of Ba₃Al₂As₄, in space group Pnma, lies 40 meV per atom below the crystal.", "The ground state's bands, in r²SCAN+rVV10, touch or overlap only slightly, and that functional can close a real gap."]}, "run_times": {"this_property": ["r²SCAN+rVV10 single point with band energies, 5 runs (9 atoms, 160 k-points): from 16 s (bands at 176 k-points) to 30 s (bands at 468 k-points) on 16 vCPUs (Intel Xeon), summing to 1.8 min.", "BoltzTraP2, band interpolation and Boltzmann transport, 3 runs (9 atoms, 2 bands): from 2 s (72 irreducible k-points) to 3 s (468 irreducible k-points) on 4 vCPUs (AMD EPYC), summing to 7 s.", "Together these used 28 vCPU-minutes."]}}